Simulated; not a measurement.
{"step": "Co(CO)4* → Co(CO)3* + CO*", "covered_by": "Co*, 6 in the cell, or 5.4 a nm²", "face": "CoSi₂(111)", "about": "Part of a network of reactions for the thermal atomic layer deposition of CoSi2 on itself. The slab was cut from the crystal at rev-vdW-DF2's lattice (a = 5.349 Å), and is 10.7 Å thick, with its lowest 50% of atoms held and Si outermost. In rev-vdW-DF2 it had the lowest surface energy of 18 endings of 9 low-index faces that aren't polar, each in its smallest cell, at chemical potentials midway between those of the film's equilibria with its two neighbouring solids. In rev-vdW-DF2's tests of this slab with Cl, CO and an adatom, a finer k-mesh than the energies' moved an energy of adsorption by up to 0.02 eV (1.6%), a wider cell (where the site was the same) by 0.01 eV (1.2%), and more held layers by 0.09 eV (7.5%), where the percentages are of those energies' mean size.", "method": "Plane-wave PAW DFT in our DFT code. rev-vdW-DF2 made the structures and vibrations, from starts that learned potentials proposed, and r²SCAN+rVV10, optB88-vdW and RPBE are single points on those structures. optB88-vdW is close kin to rev-vdW-DF2, so their agreement shows little. RPBE has no dispersion, so it binds large fragments too weakly, to the slab and to each other. A star marks what is adsorbed. Energies are electronic, with no zero-point energy unless they say so. PET-MAD ran with D3 dispersion. The slab is Co36Si72, with its lowest 54 atoms held, in a cell of 1.12 nm² by 30 Å, with a dipole correction. Its k-mesh is 2×2 shifted for structures and 3×3 shifted for energies, which are extrapolated from a Gaussian smearing of 0.2 eV. Each energy had a search for lower electronic states. rev-vdW-DF2's also tested for a magnet, and the other methods have spin only where it found one. But r²SCAN+rVV10, which favours magnets, was tried with spin on this layer in any case. In a bond or a structure the slab's atoms are marked (s) and the layer's (l), and z is from the slab's highest atom under the layer alone. Atoms count as bonded within 1.22 times the sum of their covalent radii plus 0.1 Å, and hollows of different stacking aren't told apart. Wavenumbers are with the slab held still, so by the reduced mass the stretch of a bond to one of its atoms is too low, by up to about half where that atom is much the lighter. The layer is held still too, so the stretch of a heavy atom's bond to one of its light atoms can be several times too low. The layer serves as the surface. Its atoms stay near their places in the lowest arrangement found in which all touch the slab, and none of the slab's moves by over about 1.8 Å. Each energy is taken against that layer alone. Whatever the equation names is added to the whole layer. Whether such a layer would form, or last at a process's temperature, isn't tested here. Each reactant and product is at its lowest found, in a cell of its own with the whole layer.", "the_layer_alone_in_rev-vdW-DF2": {"copies_by_their_bonds": {"Co to 3 Co and 4 Si": 6}}, "search": "The learned potential PET-MAD began 18 scans and 40 guesses with the bonds half made, and refined the lowest. DFT tried 3 of its lowest paths, and a lower one may exist. Moves between sites are taken to be faster than the step.", "known_errors": ["Against 15 barriers of small molecules on Ru, Rh, Ir and NiAl, derived from measurements (three are those of functionals that match molecular beams, one of them RPBE), the mean absolute error was 0.41 eV (46% of the mean size) in rev-vdW-DF2, 0.50 (55%) in r²SCAN+rVV10, 0.35 (39%) in optB88-vdW and 0.16 (18%) in RPBE. On average rev-vdW-DF2 put the 7 from the gas 0.56 eV (77%) too low, the 5 splittings on the surface 0.29 eV (31%) too low and the 3 recombinations 0.28 eV (22%) too high. In rev-vdW-DF2, 29 differences between them of over 0.2 eV (0.87 on average) were 58% off, and 86% had the right sign. So rev-vdW-DF2 missed our pass mark (0.2 eV and 25%, with differences under 50% off and 85% right in sign). RPBE met it. Trends between faces are barely tested. No measured case had a halogen, a precursor or a large ligand, or was on Mo or a silicide.", "In all 26 whole reactions that were checked against tabulated enthalpies (of metal halides, carbonyls and RuO₄), all four methods put the way from the gaseous precursor to the film too far uphill, by a mean 1.6 to 1.9 eV a molecule (47% to 57% of the mean size). Their spread doesn't show this error, and how it's shared among the steps is unknown.", "That check is of clean faces. Among spectators only two values were checked, water's binding among O on Ru and CO's barrier to burning among O on Rh (with 0.44 of a layer, against the measured 0.5), and the mean absolute error was 0.18 eV (20% of the mean size) in rev-vdW-DF2, 0.33 (37%) in r²SCAN+rVV10, 0.18 (21%) in optB88-vdW and 0.27 (30%) in RPBE. These are too few for a pass.", "A lower arrangement may exist. A fragment that is no step's reactant has seldom had such a start.", "Of 161 random states and tops on covered faces, a search twice as long from another seed found one lower by over 0.1 eV for 29 (18%), by 1.12 eV at most, and only a higher one for 25. It found one for 1 of the 2 that had none.", "In 14 random cases with no spin in the narrower cells, VASP's r²SCAN+rVV10 gave the saddles' heights over their two ends within 0.008 eV of this program's on average (1.0% of their mean size), and 0.04 eV at worst."], "outcome": "On the lowest proposed path DFT found no saddle, and its start relaxed straight to the products. The top is no stationary point: DFT relaxed it with its reacting coordinates held where PET-MAD's path was highest, and with springs on any other bond within the adsorbate that was about to part. Its distances from the slab were held too, as a first relaxation slid away from that point or was otherwise unsound.", "top_above_the_reactants_eV": {"covered": {"rev-vdW-DF2": 0.0, "r²SCAN+rVV10": -0.06, "optB88-vdW": 0.02, "RPBE": -0.19, "range": "0.21 eV, of values near zero (0.08 eV without RPBE)"}}, "top_above_the_free_molecule_eV": {"covered": {"rev-vdW-DF2": -3.34, "r²SCAN+rVV10": -3.36, "optB88-vdW": -3.26, "RPBE": -1.95, "range": "1.41 eV, 47% of their mean size (0.10 eV without RPBE)", "signs": "agree"}}, "rates": {"about": "By transition-state theory, at kT/h over the highest in free energy of the top and the two sides, with no tunnelling, diffusion or count of equivalent paths. Where two fragments meet, a constant is per site, and is to be multiplied by both coverages. The adsorbate's atoms vibrate harmonically on a rigid slab, with imaginary modes and those under 50 cm⁻¹ raised to that, which understates the entropy of what is loosely bound. They leave out the layer's own vibrations and the entropy of its arrangements. The products apart have no energy here, so no rise to them is counted.", "°C": [200, 300, 400], "forward": "In every method its free energy only falls, so it's at the theory's ceiling of kT/h, about 1e13 per s.", "from_the_gas": {"about": "Of an ideal gas that is trapped at every collision, and then either leaves or takes this step, on 15 sites a nm².", "collisions_per_site_and_s_at_10_Pa": [6200.0, 5600.0, 5200.0], "log10_chance_per_collision": {"rev-vdW-DF2": [0.0, 0.0, 0.0], "r²SCAN+rVV10": [0.0, 0.0, 0.0], "optB88-vdW": [0.0, 0.0, 0.0], "RPBE": [0.0, 0.0, 0.0], "range": [0.0, 0.0, 0.0], "range_without_RPBE": [0.0, 0.0, 0.0]}}}, "in_rev-vdW-DF2": {"apart": {"Co(CO)4*": "Co to 2 Co and 1 Si; C to 1 Co (×2); O to 1 Co"}, "along_the_path": {"top": {"eV_against_the_top_on_the_structures_mesh": 0.0, "parting_Co1–C4_Å": 2.64, "bonded": "Co to 2 Co and 1 Si; C to 1 Co (×2); C to 1 Co and 1 Si; O to 1 Co"}, "after": {"eV_against_the_top_on_the_structures_mesh": -0.96, "parting_Co1–C4_Å": 3.25, "bonded": "Co to 2 Co and 1 Si; C to 1 Co (×3)"}}, "at_the_top": {"bonds_to_the_slab_Å": {"Co1–Si(s)": [2.32], "Co1–Co(l)": [2.46, 2.71], "C4–Co(l)": [1.74], "C6–Co(l)": [2.0], "C6–Si(s)": [2.34], "O7–Co(l)": [2.09], "C8–Co(l)": [1.85]}, "own_bonds_Å": {"Co1–C2": 1.76, "C2–O3": 1.15, "C4–O5": 1.16, "Co1–C6": 1.78, "C6–O7": 1.2, "Co1–C8": 1.94, "C8–O9": 1.18}, "bader_charge_e": -0.76, "bader_charges_e": {"Co1": 0.47, "C2": 0.95, "O3": -1.09, "C4": 0.83, "O5": -1.11, "C6": 0.63, "O7": -1.08, "C8": 0.72, "O9": -1.09}, "work_function_eV": {"the_layer_alone": 4.79, "with_it": 5.66}, "wavenumbers_cm-1": "17i 35 38 43 46 69 91 113 171 223 236 297 316 329 356 401 415 419 463 486 501 502 537 1691 1821 1942 2045", "structure_Å": "Co1 0.00 0.00 2.14; C2 -0.10 0.35 3.87; O3 -0.25 0.51 4.99; C4 -0.45 2.60 2.12; O5 -0.39 3.21 3.11; C6 -1.57 -0.83 2.04; O7 -2.50 -1.44 2.49; C8 1.36 -1.38 2.23; O9 1.92 -1.96 3.09; Si(s) -0.75 -0.16 -0.05; Co(l) -0.55 2.06 0.47; Co(l) 1.22 -1.23 0.40; Co(l) -2.61 -1.33 0.40"}}, "notes": ["On the clean face's lowest proposed path DFT found no saddle, as it only falls towards the products, so there is no top to compare.", "Where a top lies below the reactants or the products, the barrier is only the rise to the higher of those."], "doubts": ["Some of these results are doubtful; see the notes after them."], "notes_on_the_results": {"doubts": ["Co(CO)4* has a moment in r²SCAN+rVV10 that differs from rev-vdW-DF2's by over 2 μB, so that energy may include the slab's own magnetism.", "In rev-vdW-DF2 1 of 4 starts of Co(CO)4* didn't stay as they were. The lowest of those became Co(CO)3* + CO*, 0.97 eV below the given state, which may be short-lived.", "On PET-MAD 36 of 112 starts of Co(CO)4* broke up, so it may split as it lands. Its state is only the lowest that stayed whole.", "The top has a moment in r²SCAN+rVV10 that differs from rev-vdW-DF2's by over 2 μB, so that energy may include the slab's own magnetism.", "The top had the program's warning on its electronic state: lower energy magnetic state.", "The layer alone has a moment in r²SCAN+rVV10 that differs from rev-vdW-DF2's by over 2 μB, so that energy may include the slab's own magnetism."]}, "run_times": ["a search for a fragment's layers with the learned potential PET-MAD (134 atoms): 1,951 s on 16 vCPUs (AMD EPYC).", "anneals by molecular dynamics, and relaxations with a learned potential, and not DFT (114 atoms): 98 s on one shared H100.", "relaxations with a learned potential, and not DFT (114 atoms): 1 s on one shared H100.", "rev-vdW-DF2 relaxation of a slab in our DFT code, 5 runs (114 atoms): 53 to 277 s each on 16 vCPUs (AMD EPYC).", "rev-vdW-DF2 single point on a slab in our DFT code, with a search for lower electronic states, 4 runs (114 to 123 atoms): 42 to 898 s each on 16 vCPUs (AMD EPYC, Intel Xeon).", "a search for a fragment's poses with the learned potential PET-MAD (123 atoms): 2,813 s on 16 vCPUs (AMD EPYC).", "a search for a step's saddles with the learned potential PET-MAD (123 atoms): 3,088 s on 16 vCPUs (Intel Xeon).", "rev-vdW-DF2 search for a saddle and its ends in our DFT code, with the learned potential PET-MAD choosing the steps, 2 runs (123 atoms): 4,327 to 7,094 s each on 16 vCPUs (Intel Xeon).", "r²SCAN+rVV10 single point on a slab in our DFT code, with a search for lower electronic states, 2 runs (114 to 123 atoms): 181 to 410 s each on 16 vCPUs (AMD EPYC, Intel Xeon).", "optB88-vdW single point on a slab in our DFT code, with a search for lower electronic states, 2 runs (114 to 123 atoms): 90 to 183 s each on 16 vCPUs (Intel Xeon).", "RPBE single point on a slab in our DFT code, with a search for lower electronic states, 2 runs (114 to 123 atoms): 46 to 90 s each on 16 vCPUs (AMD EPYC, Intel Xeon).", "r²SCAN+rVV10 single point on a slab in our DFT code, with a search for lower electronic states, 2 runs (114 to 123 atoms): 359 to 613 s each on 32 vCPUs (AMD EPYC, Intel Xeon).", "rev-vdW-DF2 relaxation of a held top in our DFT code, with the learned potential PET-MAD choosing the steps, 2 runs (123 atoms): 94 to 549 s each on 16 vCPUs (AMD EPYC, Intel Xeon).", "rev-vdW-DF2 force constants of an adsorbate by finite differences in our DFT code, 2 runs (123 atoms): 525 to 1,773 s each on 16 vCPUs (AMD EPYC, Intel Xeon)."]}